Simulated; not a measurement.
{"formula": "CoGeTe3", "space_group": "R-3", "property": "lattice thermal conductivity", "of": {"temperature_K": 600}, "method": {"name": "the phonons' Boltzmann equation with three-phonon, four-phonon and isotope scattering, and wave-like tunnelling between branches, on forces from r²SCAN+rVV10", "program": "The DFT code, phono3py 4.13 and FourPhonon 1.3, with our own scripts for the force constants", "known_error": "In our test of r²SCAN+rVV10 near 300 K on 14 crystals of layers or chains, and none of molecules, it was typically a factor of 1.4 from the measured value, and mostly too high."}, "notes": ["The crystal is taken as perfectly ordered, and any mixing of its elements on one kind of site, as in a solid solution, would usually lower the conductivity, and greatly if their masses differ widely.", "The conductivity is a mean over directions, for the perfect lattice as it is at 0 K, whether or not that survives to this temperature.", "The force constants were fitted to the forces in 142 randomly displaced supercells, with Born charges found by perturbation theory with r²SCAN.", "Across weak bonds the value is the least sure: in three layered crystals, other random supercells moved it by 11 to 24%, and the ratio of the best direction to the worst by up to 37%.", "The strongest bonds set the cubic forces' share, which says little of a loosely held atom.", "The carriers' medians are weighted by the heat that each mode carries, and that of the free path needn't be the product of the other two. These medians follow whichever modes still carry the heat, so more scattering can raise them.", "The carriers' speed along a direction is only its part that way, and the figures that name no direction are of the mean.", "Branches are counted from the lowest at each wavevector.", "The phonons' mesh has 1,089 wavevectors, and a listed mode's share of the heat is that of all its equivalent wavevectors together. The modes nearest Γ also stand for the longer waves that the mesh misses, so their shares, and those of the lowest frequencies, depend on the mesh.", "Tunnelling between branches is in the conductivity, and is left out of the shares of the heat and of the medians.", "Wavevectors q are in the reciprocal axes of the conventional cell.", "The values leave out spin–orbit coupling.", "The remaining notes are on the crystal's structure and ground state.", "With spin–orbit coupling a gap in r²SCAN+rVV10 is usually too narrow, so it needn't be nearer the real one than the gap without."], "caution": "The crystal's structure or ground state is in some doubt; see the notes after the results.", "structure": {"cell": {"a": 6.674, "c": 19.97}, "sites": [["Co", "6c", 0, 0, 0.1656], ["Ge", "6c", 0, 0, 0.44], ["Te", "18f", 0.0031, 0.3887, 0.4221]], "relaxed_in": "r²SCAN+rVV10", "starting_structure": "a calculated one from the Alexandria database"}, "values": {"conductivity_W_per_m_K": 5.0, "conductivity_by_axis_W_per_m_K": {"a": 7.1, "b": 7.1, "c": 0.82}, "isotopically_pure_conductivity_W_per_m_K": 5.0, "conductivity_in_100_nm_grains_W_per_m_K": 2.8, "conductivity_by_axis_within_one_100_nm_grain_W_per_m_K": {"a": 4.0, "b": 4.0, "c": 0.46}, "frequency_below_which_heat_is_carried_in_100_nm_grains_cm-1": {"50%": 46, "90%": 80}, "percent_of_heat_by_the_lowest_three_branches_in_100_nm_grains": 64, "lattice_thermal_diffusivity_mm2_per_s": 3.1, "isochoric_heat_capacity_MJ_per_m3_K": 1.59, "heat_carriers": {"median_free_path_nm": 61, "median_speed_km_per_s": 2.4, "median_lifetime_ps": 25, "percent_of_heat_capacity_that_carries_half_the_heat": 1.2}, "heat_carriers_along_the_best_direction": {"median_speed_km_per_s": 2.1, "median_lifetime_ps": 22, "percent_of_heat_capacity_that_carries_half_the_heat": 0.7}, "heat_carriers_along_the_worst_direction": {"median_speed_km_per_s": 1.3, "median_lifetime_ps": 55, "percent_of_heat_capacity_that_carries_half_the_heat": 0.09}, "frequency_below_which_heat_is_carried_cm-1": {"50%": 35, "90%": 73}, "percent_of_heat_by_frequency_cm-1": {"0 to 20": 14, "20 to 30": 32, "30 to 40": 11, "40 to 50": 9, "50 to 60": 12, "60 to 70": 9, "70 to 80": 7, "80 to 90": 4, "over 90": 2}, "percent_of_heat_by_branch": {"1": 16, "2": 27, "3": 32, "4": 15, "5": 4, "6": 4, "7 to 30": 3}, "modes_that_carry_the_most_heat": [{"branch": 3, "at": "q = (1/11, 0, 0)", "equivalent_wavevectors": 6, "frequency_cm-1": 23, "speed_km_per_s": 4.3, "lifetime_ps": 94, "percent_of_heat": 5.8}, {"branch": 3, "at": "q = (1/11, 0, 1/3)", "equivalent_wavevectors": 6, "frequency_cm-1": 24, "speed_km_per_s": 4.1, "lifetime_ps": 81, "percent_of_heat": 4.2}, {"branch": 3, "at": "q = (0, 1/11, 1/3)", "equivalent_wavevectors": 6, "frequency_cm-1": 24, "speed_km_per_s": 4.1, "lifetime_ps": 71, "percent_of_heat": 3.7}, {"branch": 2, "at": "q = (1/11, 0, 0)", "equivalent_wavevectors": 6, "frequency_cm-1": 14, "speed_km_per_s": 2.7, "lifetime_ps": 130, "percent_of_heat": 3.0}, {"branch": 2, "at": "q = (0, 1/11, 1/3)", "equivalent_wavevectors": 6, "frequency_cm-1": 15, "speed_km_per_s": 2.6, "lifetime_ps": 110, "percent_of_heat": 2.2}, {"branch": 2, "at": "q = (1/11, 0, 1/3)", "equivalent_wavevectors": 6, "frequency_cm-1": 15, "speed_km_per_s": 2.6, "lifetime_ps": 91, "percent_of_heat": 1.9}, {"branch": 3, "at": "q = (1/11, 0, 2/3)", "equivalent_wavevectors": 6, "frequency_cm-1": 27, "speed_km_per_s": 3.2, "lifetime_ps": 44, "percent_of_heat": 1.1}, {"branch": 3, "at": "q = (0, 1/11, 2/3)", "equivalent_wavevectors": 6, "frequency_cm-1": 27, "speed_km_per_s": 3.2, "lifetime_ps": 40, "percent_of_heat": 1.0}], "heat_capacity_weighted_anharmonic_linewidth_percent_of_frequency": 3.5, "that_linewidth_without_four_phonon_scattering_percent": 2.2, "cubic_forces_at_classical_thermal_displacements_percent_of_harmonic": 22, "four_phonon_percent_of_heat_carrying_phonons_scattering": 13, "tunnelling_percent_of_conductivity": 2}, "ground_state": {"method": "r²SCAN+rVV10", "program": "dft", "energy_above_hull_meV_per_atom": 39, "magnetic_order": "none"}, "notes_on_the_results": {"notes": ["The conductivity would be 22% higher without four-phonon scattering, and 5% lower in the relaxation-time approximation.", "Our own correction for the longest sound waves, which phono3py's mesh samples poorly, gives 10% of the conductivity.", "The grains' walls are taken to scatter every phonon. The conductivity in grains includes 0.12 W/(m K) of tunnelling, which was calculated again with the walls' scattering added to the modes' widths. The values by axis within one grain include tunnelling.", "By the fitted force constants, the lowest optical mode at Γ is 49 cm⁻¹, with 68% of its kinetic energy on Ge and 30% on Te; and the lowest mode of the waves that double the cell, at q = (0, 0, 3/2), is 16 cm⁻¹, moving the atoms mostly perpendicular to c, with 74% of its kinetic energy on Te, 14% on Ge and 12% on Co. Under 40 cm⁻¹ the fit can be off by tens of cm⁻¹, and can hide a weak instability. A mode can be low because its atoms are heavy, so these shares needn't show which atom is held most loosely.", "A separate calculation of its harmonic spectrum, by frozen waves, found no imaginary mode at its own wavevectors.", "The remaining notes are on the crystal's structure and ground state.", "In r²SCAN+rVV10, a gap as narrow as this crystal's is often half the real one, or less."]}, "run_times": {"this_property": ["Drawing of randomly displaced supercells: 1 s on 4 vCPUs (AMD EPYC).", "r²SCAN+rVV10 single point, 146 runs: from 15 s (30 atoms, 24 k-points) to 77 s (50 atoms, 24 k-points) on 16 vCPUs, summing to 87 min.", "r²SCAN DFPT permittivity and Born charges with their ground state (10 atoms, 196 k-points, further k-points of its own for the field's response): 1.8 min on 16 vCPUs (Intel Xeon).", "phono3py and FourPhonon, phonon Boltzmann transport with three-phonon scattering and randomly sampled four-phonon processes, after a fit of force constants to given forces (10 atoms, 1,089 three-phonon q-points): 4.8 min on 16 vCPUs (AMD EPYC).", "Together these used 25 vCPU-hours."]}}